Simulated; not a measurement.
{"material": "amorphous Si₀.₆Ga₀.₄O₁.₈ on 4H-SiC", "family": "amorphous insulators on GaN and silicon carbide", "design": {"channel": "4H-SiC", "host": "Si", "guest": "Ga", "share": 0.4, "nitrogen": 0}, "what": "one periodic stack of amorphous Si₀.₆Ga₀.₄O₁.₈ and 4H-SiC(0001), with two interfaces", "formula": "Ga16C120H24O84Si144", "method": "Quenched from the melt with the learned potential PET-MAD, and partly relaxed in r²SCAN with the channel's inner planes held. The barriers use this stack's line-up, HSE06 edges for the channel, and dielectric-dependent PBE0 edges for the vibrating glass. The channel is two mirrored halves, whose backs are capped with hydrogen and face each other across a gap.", "check_against_measurements": {"summary": "Barriers for holes were compared with 18 photoemission values from three groups, mostly of simple oxides on GaN. A change of insulator within one group's values was 0.63 eV off, against 1.03 eV for predicting no change, but among the metal oxides alone it was hardly better than predicting no change. Barriers for electrons failed the same check (1.6 eV off, no better than no change), and oxynitrides, the interface's own dipole and the other properties are unchecked.", "properties": {"barrier for holes": {"bar": "missed, with an error in a change of 0.63 eV, where 0.5 was allowed and predicting no change gives 1.03", "least_change_taken_as_resolved": "0.65 eV"}}, "failed": {"barrier for electrons": "an error in a change of 1.63 eV, against a bar of 0.50 and 1.60 for predicting no change"}}, "known_limit": "Against 12 measured cases on GaN and SiC, ten of this method's conduction edges were within about 0.8 eV, as often high as low. MgO's was about 3 eV too low, and that of an oxide of Al and Ti 1.5 eV too high. So a change in the barrier for electrons between insulators was no better than predicting none.", "caveats": ["By our own rule, a cell is partly crystallised if its cations' strongest Bragg peak is over half a perfect crystal's. Glassy ones have 0.15 to 0.4 of it, and some lie between.", "The hybrid's gaps of these glasses can miss those of real films by about 2 eV either way. Silica's is 9.9 eV against a measured 8.9 (Afanas'ev and Stesmans, 2000), and MgO's barriers on GaN are 2.3 eV for holes and 0.1 for electrons, against a measured 1.2 and 2.8 (Supardan and colleagues, 2019)."], "against_photoemission": "This very pair wasn't compared. In the check's SiO₂ on 4H-SiC, the insulator's conduction edge over the channel's valence edge is 0.13 eV above one group's measured value, and the barrier for holes is 0.88 eV above one group's measured value. This design may miss by another amount.", "quench_ps": 13.8, "partly_crystallised": false, "strongest_bragg_peak_of_the_cations": 0.255, "barriers_ev": {"electrons": 1.09, "holes": 3.089}, "r2scan_gap_at_one_k_point_ev": 2.117, "largest_force_left_ev_angstrom": 0.07, "structure_from_learned_potential": {"lattice_angstrom": [[9.228, 5.328, 0.0], [-9.228, 5.328, 0.0], [0.0, 0.0, 47.681]], "sites_fractional": [["Si", 0.9932, 0.4899, 0.5761], ["Si", 0.1699, 0.8388, 0.5767], ["Si", 0.0043, 0.0071, 0.5751], ["Si", 0.1658, 0.3329, 0.573], ["Si", 0.3333, 0.6711, 0.5729], ["Si", 0.3321, 0.1709, 0.5742], ["Si", 0.4933, 0.5049, 0.577], ["Si", 0.6698, 0.8359, 0.5739], ["Si", 0.502, 0.0001, 0.5763], ["Si", 0.6619, 0.3412, 0.5748], ["Si", 0.8425, 0.6709, 0.5754], ["Si", 0.8297, 0.1658, 0.5749], ["C", 0.1611, 0.6654, 0.5632], ["C", 0.337, 0.0034, 0.5627], ["C", 0.1671, 0.1683, 0.5598], ["C", 0.3311, 0.5028, 0.561], ["C", 0.5022, 0.837, 0.5608], ["C", 0.4953, 0.3391, 0.5618], ["C", 0.6681, 0.6656, 0.5633], ["C", 0.8358, 0.0036, 0.5616], ["C", 0.6645, 0.1699, 0.5627], ["C", 0.8345, 0.5012, 0.5617], ["C", 0.0044, 0.84, 0.5621], ["C", 0.9975, 0.3301, 0.5612], ["Si", 0.1646, 0.6661, 0.5227], ["Si", 0.3342, 0.0005, 0.5225], ["Si", 0.1666, 0.1665, 0.5213], ["Si", 0.3334, 0.5002, 0.5217], ["Si", 0.5005, 0.8345, 0.5217], ["Si", 0.4989, 0.3349, 0.5222], ["Si", 0.6666, 0.6655, 0.5228], ["Si", 0.8342, 0.001, 0.522], ["Si", 0.6658, 0.1669, 0.5225], ["Si", 0.8339, 0.5003, 0.5222], ["Si", 0.0011, 0.8348, 0.5224], ["Si", 0.9992, 0.3326, 0.5218], ["C", 0.1667, 0.5, 0.5088], ["C", 0.3333, 0.8333, 0.5088], ["C", 0.1667, 1.0, 0.5088], ["C", 0.3333, 0.3333, 0.5088], ["C", 0.5, 0.6667, 0.5088], ["C", 0.5, 0.1667, 0.5088], ["C", 0.6667, 0.5, 0.5088], ["C", 0.8333, 0.8333, 0.5088], ["C", 0.6667, 1.0, 0.5088], ["C", 0.8333, 0.3333, 0.5088], ["C", 0.0, 0.6667, 0.5088], ["C", 0.0, 0.1667, 0.5088], ["Si", 0.1667, 0.5, 0.4691], ["Si", 0.3333, 0.8333, 0.4691], ["Si", 0.1667, 1.0, 0.4691], ["Si", 0.3333, 0.3333, 0.4691], ["Si", 0.5, 0.6667, 0.4691], ["Si", 0.5, 0.1667, 0.4691], ["Si", 0.6667, 0.5, 0.4691], ["Si", 0.8333, 0.8333, 0.4691], ["Si", 0.6667, 1.0, 0.4691], ["Si", 0.8333, 0.3333, 0.4691], ["Si", 0.0, 0.6667, 0.4691], ["Si", 0.0, 0.1667, 0.4691], ["C", 0.1667, 0.6667, 0.4559], ["C", 0.3333, 0.0, 0.4559], ["C", 0.1667, 0.1667, 0.4559], ["C", 0.3333, 0.5, 0.4559], ["C", 0.5, 0.8333, 0.4559], ["C", 0.5, 0.3333, 0.4559], ["C", 0.6667, 0.6667, 0.4559], ["C", 0.8333, 0.0, 0.4559], ["C", 0.6667, 0.1667, 0.4559], ["C", 0.8333, 0.5, 0.4559], ["C", 0.0, 0.8333, 0.4559], ["C", 0.0, 0.3333, 0.4559], ["Si", 0.1667, 0.6667, 0.4163], ["Si", 0.3333, 0.0, 0.4163], ["Si", 0.1667, 0.1667, 0.4163], ["Si", 0.3333, 0.5, 0.4163], ["Si", 0.5, 0.8333, 0.4163], ["Si", 0.5, 0.3333, 0.4163], ["Si", 0.6667, 0.6667, 0.4163], ["Si", 0.8333, 0.0, 0.4163], ["Si", 0.6667, 0.1667, 0.4163], ["Si", 0.8333, 0.5, 0.4163], ["Si", 0.0, 0.8333, 0.4163], ["Si", 0.0, 0.3333, 0.4163], ["C", 1.0, 0.5, 0.4032], ["C", 0.1667, 0.8333, 0.4032], ["C", 0.0, 0.0, 0.4032], ["C", 0.1667, 0.3333, 0.4032], ["C", 0.3333, 0.6667, 0.4032], ["C", 0.3333, 0.1667, 0.4032], ["C", 0.5, 0.5, 0.4032], ["C", 0.6667, 0.8333, 0.4032], ["C", 0.5, 1.0, 0.4032], ["C", 0.6667, 0.3333, 0.4032], ["C", 0.8333, 0.6667, 0.4032], ["C", 0.8333, 0.1667, 0.4032], ["Si", 1.0, 0.5, 0.3635], ["Si", 0.1667, 0.8333, 0.3635], ["Si", 0.0, 0.0, 0.3635], ["Si", 0.1667, 0.3333, 0.3635], ["Si", 0.3333, 0.6667, 0.3635], ["Si", 0.3333, 0.1667, 0.3635], ["Si", 0.5, 0.5, 0.3635], ["Si", 0.6667, 0.8333, 0.3635], ["Si", 0.5, 1.0, 0.3635], ["Si", 0.6667, 0.3333, 0.3635], ["Si", 0.8333, 0.6667, 0.3635], ["Si", 0.8333, 0.1667, 0.3635], ["C", 0.1667, 0.6667, 0.3503], ["C", 0.3333, 0.0, 0.3503], ["C", 0.1667, 0.1667, 0.3503], ["C", 0.3333, 0.5, 0.3503], ["C", 0.5, 0.8333, 0.3503], ["C", 0.5, 0.3333, 0.3503], ["C", 0.6667, 0.6667, 0.3503], ["C", 0.8333, 0.0, 0.3503], ["C", 0.6667, 0.1667, 0.3503], ["C", 0.8333, 0.5, 0.3503], ["C", 0.0, 0.8333, 0.3503], ["C", 0.0, 0.3333, 0.3503], ["H", 0.1667, 0.6667, 0.3278], ["H", 0.3333, 0.0, 0.3278], ["H", 0.1667, 0.1667, 0.3278], ["H", 0.3333, 0.5, 0.3278], ["H", 0.5, 0.8333, 0.3278], ["H", 0.5, 0.3333, 0.3278], ["H", 0.6667, 0.6667, 0.3278], ["H", 0.8333, 0.0, 0.3278], ["H", 0.6667, 0.1667, 0.3278], ["H", 0.8333, 0.5, 0.3278], ["H", 0.0, 0.8333, 0.3278], ["H", 0.0, 0.3333, 0.3278], ["Si", 0.0045, 0.5054, 0.9993], ["Si", 0.1698, 0.8356, 0.0013], ["Si", 0.0023, 0.0018, 0.9993], ["Si", 0.1599, 0.3262, 0.9975], ["Si", 0.3332, 0.6677, 0.0023], ["Si", 0.3377, 0.17, 0.0006], ["Si", 0.5012, 0.5055, 0.9995], ["Si", 0.6691, 0.8336, 0.0016], ["Si", 0.5005, 0.005, 0.0003], ["Si", 0.6659, 0.3339, 0.0014], ["Si", 0.8316, 0.6657, 0.999], ["Si", 0.8269, 0.1635, 0.9997], ["C", 0.1676, 0.6679, 0.0145], ["C", 0.3342, 0.0021, 0.0139], ["C", 0.1684, 0.1674, 0.0125], ["C", 0.3282, 0.4966, 0.0121], ["C", 0.5011, 0.8361, 0.013], ["C", 0.501, 0.3383, 0.0136], ["C", 0.6682, 0.6678, 0.0139], ["C", 0.8356, 0.0012, 0.0132], ["C", 0.6655, 0.1672, 0.0143], ["C", 0.8357, 0.5012, 0.0122], ["C", 0.0, 0.8338, 0.0121], ["C", 0.9978, 0.3335, 0.0113], ["Si", 0.1665, 0.6665, 0.0535], ["Si", 0.3336, 0.0005, 0.0532], ["Si", 0.1671, 0.1671, 0.0525], ["Si", 0.3317, 0.4984, 0.0524], ["Si", 0.5002, 0.8342, 0.0531], ["Si", 0.5, 0.3345, 0.0529], ["Si", 0.6672, 0.6666, 0.053], ["Si", 0.834, 0.0002, 0.0528], ["Si", 0.6664, 0.1666, 0.0533], ["Si", 0.8339, 0.5002, 0.0525], ["Si", 0.9996, 0.8336, 0.0524], ["Si", 0.9998, 0.3336, 0.052], ["C", 0.1667, 0.5, 0.0659], ["C", 0.3333, 0.8333, 0.0659], ["C", 0.1667, 1.0, 0.0659], ["C", 0.3333, 0.3333, 0.0659], ["C", 0.5, 0.6667, 0.0659], ["C", 0.5, 0.1667, 0.0659], ["C", 0.6667, 0.5, 0.0659], ["C", 0.8333, 0.8333, 0.0659], ["C", 0.6667, 1.0, 0.0659], ["C", 0.8333, 0.3333, 0.0659], ["C", 0.0, 0.6667, 0.0659], ["C", 0.0, 0.1667, 0.0659], ["Si", 0.1667, 0.5, 0.1056], ["Si", 0.3333, 0.8333, 0.1056], ["Si", 0.1667, 1.0, 0.1056], ["Si", 0.3333, 0.3333, 0.1056], ["Si", 0.5, 0.6667, 0.1056], ["Si", 0.5, 0.1667, 0.1056], ["Si", 0.6667, 0.5, 0.1056], ["Si", 0.8333, 0.8333, 0.1056], ["Si", 0.6667, 1.0, 0.1056], ["Si", 0.8333, 0.3333, 0.1056], ["Si", 0.0, 0.6667, 0.1056], ["Si", 0.0, 0.1667, 0.1056], ["C", 0.1667, 0.6667, 0.1188], ["C", 0.3333, 0.0, 0.1188], ["C", 0.1667, 0.1667, 0.1188], ["C", 0.3333, 0.5, 0.1188], ["C", 0.5, 0.8333, 0.1188], ["C", 0.5, 0.3333, 0.1188], ["C", 0.6667, 0.6667, 0.1188], ["C", 0.8333, 0.0, 0.1188], ["C", 0.6667, 0.1667, 0.1188], ["C", 0.8333, 0.5, 0.1188], ["C", 0.0, 0.8333, 0.1188], ["C", 0.0, 0.3333, 0.1188], ["Si", 0.1667, 0.6667, 0.1584], ["Si", 0.3333, 0.0, 0.1584], ["Si", 0.1667, 0.1667, 0.1584], ["Si", 0.3333, 0.5, 0.1584], ["Si", 0.5, 0.8333, 0.1584], ["Si", 0.5, 0.3333, 0.1584], ["Si", 0.6667, 0.6667, 0.1584], ["Si", 0.8333, 0.0, 0.1584], ["Si", 0.6667, 0.1667, 0.1584], ["Si", 0.8333, 0.5, 0.1584], ["Si", 0.0, 0.8333, 0.1584], ["Si", 0.0, 0.3333, 0.1584], ["C", 1.0, 0.5, 0.1715], ["C", 0.1667, 0.8333, 0.1715], ["C", 0.0, 0.0, 0.1715], ["C", 0.1667, 0.3333, 0.1715], ["C", 0.3333, 0.6667, 0.1715], ["C", 0.3333, 0.1667, 0.1715], ["C", 0.5, 0.5, 0.1715], ["C", 0.6667, 0.8333, 0.1715], ["C", 0.5, 1.0, 0.1715], ["C", 0.6667, 0.3333, 0.1715], ["C", 0.8333, 0.6667, 0.1715], ["C", 0.8333, 0.1667, 0.1715], ["Si", 1.0, 0.5, 0.2112], ["Si", 0.1667, 0.8333, 0.2112], ["Si", 0.0, 0.0, 0.2112], ["Si", 0.1667, 0.3333, 0.2112], ["Si", 0.3333, 0.6667, 0.2112], ["Si", 0.3333, 0.1667, 0.2112], ["Si", 0.5, 0.5, 0.2112], ["Si", 0.6667, 0.8333, 0.2112], ["Si", 0.5, 1.0, 0.2112], ["Si", 0.6667, 0.3333, 0.2112], ["Si", 0.8333, 0.6667, 0.2112], ["Si", 0.8333, 0.1667, 0.2112], ["C", 0.1667, 0.6667, 0.2245], ["C", 0.3333, 0.0, 0.2245], ["C", 0.1667, 0.1667, 0.2245], ["C", 0.3333, 0.5, 0.2245], ["C", 0.5, 0.8333, 0.2245], ["C", 0.5, 0.3333, 0.2245], ["C", 0.6667, 0.6667, 0.2245], ["C", 0.8333, 0.0, 0.2245], ["C", 0.6667, 0.1667, 0.2245], ["C", 0.8333, 0.5, 0.2245], ["C", 0.0, 0.8333, 0.2245], ["C", 0.0, 0.3333, 0.2245], ["H", 0.1667, 0.6667, 0.2469], ["H", 0.3333, 0.0, 0.2469], ["H", 0.1667, 0.1667, 0.2469], ["H", 0.3333, 0.5, 0.2469], ["H", 0.5, 0.8333, 0.2469], ["H", 0.5, 0.3333, 0.2469], ["H", 0.6667, 0.6667, 0.2469], ["H", 0.8333, 0.0, 0.2469], ["H", 0.6667, 0.1667, 0.2469], ["H", 0.8333, 0.5, 0.2469], ["H", 0.0, 0.8333, 0.2469], ["H", 0.0, 0.3333, 0.2469], ["Si", 0.9298, 0.701, 0.6411], ["O", 0.8682, 0.677, 0.7079], ["O", 0.7049, 0.1542, 0.8321], ["O", 0.2156, 0.3777, 0.7029], ["Si", 0.4228, 0.1946, 0.6775], ["O", 0.0675, 0.0901, 0.8703], ["O", 0.3615, 0.7245, 0.8134], ["O", 0.8061, 0.1459, 0.9661], ["O", 0.1901, 0.1721, 0.9199], ["O", 0.6344, 0.8946, 0.8154], ["O", 0.8635, 0.4337, 0.8381], ["Ga", 0.6561, 0.9453, 0.6341], ["O", 0.4974, 0.7183, 0.7678], ["O", 0.215, 0.7073, 0.9201], ["Si", 0.6981, 0.3034, 0.8372], ["O", 0.9354, 0.2853, 0.8728], ["Ga", 0.332, 0.9885, 0.857], ["O", 0.1659, 0.3185, 0.6073], ["Si", 0.8909, 0.1284, 0.6771], ["O", 0.5029, 0.0292, 0.9656], ["O", 0.1868, 0.853, 0.6105], ["O", 0.3873, 0.6556, 0.7109], ["O", 0.5031, 0.6415, 0.8699], ["Ga", 0.8095, 0.7618, 0.6823], ["O", 0.4458, 0.4661, 0.7442], ["Ga", 0.8542, 0.5976, 0.9329], ["O", 0.306, 0.7849, 0.6628], ["O", 0.5235, 0.9571, 0.7194], ["O", 0.3344, 0.1328, 0.8777], ["O", 0.3839, 0.558, 0.9179], ["Si", 0.3959, 0.604, 0.6297], ["O", 0.3142, 0.1786, 0.6085], ["Ga", 0.923, 0.1168, 0.8806], ["O", 0.4236, 0.1437, 0.7579], ["Si", 0.4273, 0.4997, 0.8904], ["Si", 0.1676, 0.6227, 0.6605], ["O", 0.543, 0.1863, 0.6983], ["O", 0.8032, 0.9805, 0.6597], ["O", 0.2251, 0.7984, 0.7483], ["Si", 0.1118, 0.6368, 0.7582], ["O", 0.1959, 0.8229, 0.8719], ["O", 0.5222, 0.725, 0.6499], ["O", 0.9481, 0.5824, 0.7502], ["Ga", 0.4954, 0.6719, 0.9455], ["O", 0.3329, 0.0144, 0.8202], ["O", 0.3446, 0.6823, 0.6068], ["Si", 0.2222, 0.1848, 0.8853], ["O", 0.2502, 0.4532, 0.7979], ["O", 0.1384, 0.5086, 0.8416], ["O", 0.7614, 0.3107, 0.651], ["Si", 0.1832, 0.2283, 0.6884], ["O", 0.5419, 0.4456, 0.8987], ["Ga", 0.4011, 0.9578, 0.746], ["O", 0.3289, 0.6772, 0.9666], ["O", 0.2876, 0.3571, 0.8779], ["Si", 0.6101, 0.3403, 0.8994], ["O", 0.8239, 0.6605, 0.9653], ["Si", 0.4985, 0.825, 0.7937], ["Si", 0.6144, 0.0834, 0.6959], ["Ga", 0.4692, 0.1279, 0.7965], ["O", 0.185, 0.824, 0.9672], ["O", 0.6482, 0.3626, 0.6073], ["O", 0.7874, 0.1547, 0.6993], ["O", 0.5668, 0.9809, 0.6677], ["Si", 0.1878, 0.6869, 0.9528], ["O", 0.8837, 0.6825, 0.6083], ["Si", 0.1053, 0.714, 0.8958], ["O", 0.995, 0.7455, 0.914], ["O", 0.7628, 0.4312, 0.9154], ["O", 0.9699, 0.8456, 0.6585], ["O", 0.4642, 0.5188, 0.6116], ["Ga", 0.6637, 0.4089, 0.6439], ["O", 0.2453, 0.5291, 0.6489], ["Ga", 0.6027, 0.6805, 0.7371], ["O", 0.6474, 0.3159, 0.9674], ["Si", 0.0692, 0.1496, 0.9422], ["O", 0.0329, 0.6307, 0.6476], ["O", 0.603, 0.3028, 0.8108], ["O", 0.03, 0.0374, 0.6095], ["O", 0.4963, 0.9308, 0.8612], ["O", 0.7426, 0.9702, 0.8672], ["O", 0.1977, 0.2153, 0.6549], ["Ga", 0.3383, 0.9246, 0.6353], ["O", 0.504, 0.5284, 0.9662], ["Ga", 0.3367, 0.5165, 0.7653], ["O", 0.3607, 0.1701, 0.9664], ["O", 0.5865, 0.855, 0.9209], ["Ga", 0.4923, 0.3181, 0.738], ["O", 0.0081, 0.0139, 0.9648], ["O", 0.6628, 0.83, 0.967], ["O", 0.1105, 0.6008, 0.791], ["Si", 0.5063, 0.177, 0.953], ["O", 0.1333, 0.2933, 0.9632], ["Si", 0.6479, 0.9938, 0.8424], ["O", 0.7663, 0.5979, 0.655], ["O", 0.4992, 0.35, 0.6633], ["Ga", 0.4961, 0.7896, 0.6845], ["Ga", 0.7401, 0.9924, 0.9423], ["O", 0.746, 0.6723, 0.7556], ["O", 0.6275, 0.2909, 0.8682], ["Si", 0.9884, 0.4407, 0.8592], ["Si", 0.222, 0.5267, 0.7104], ["O", 0.6821, 0.8436, 0.6072], ["O", 0.5059, 0.9861, 0.6118], ["O", 0.521, 0.1947, 0.9198], ["O", 0.0153, 0.551, 0.8843], ["O", 0.3405, 0.0566, 0.6587], ["Si", 0.1739, 0.1826, 0.6217], ["O", 0.037, 0.5424, 0.9645], ["O", 0.8143, 0.1605, 0.6101], ["O", 0.1765, 0.5259, 0.7443], ["O", 0.1146, 0.557, 0.6921], ["O", 0.0146, 0.1183, 0.6957], ["Si", 0.2114, 0.5691, 0.8119], ["Si", 0.8805, 0.3049, 0.6316], ["O", 0.3122, 0.2013, 0.7023], ["O", 0.4966, 0.9655, 0.7799], ["O", 0.9686, 0.2658, 0.6552], ["O", 0.9173, 0.0931, 0.9219], ["Si", 0.8109, 0.5895, 0.7365], ["Ga", 0.5477, 0.8148, 0.8836], ["O", 0.6825, 0.42, 0.7334], ["O", 0.9692, 0.4407, 0.6097], ["O", 0.6595, 0.7726, 0.7023]]}, "structure_after_r2scan": {"lattice_angstrom": [[9.228, 5.328, 0.0], [-9.228, 5.328, 0.0], [0.0, 0.0, 47.681]], "sites_fractional": [["Si", 0.9921, 0.4892, 0.5751], ["Si", 0.1681, 0.8354, 0.5762], ["Si", 0.0026, 0.0038, 0.5746], ["Si", 0.1647, 0.3308, 0.5726], ["Si", 0.3343, 0.6689, 0.5733], ["Si", 0.3308, 0.1685, 0.5737], ["Si", 0.4922, 0.5007, 0.5766], ["Si", 0.6673, 0.8342, 0.5747], ["Si", 0.5017, 0.9992, 0.5758], ["Si", 0.6607, 0.3407, 0.5748], ["Si", 0.8406, 0.6682, 0.5755], ["Si", 0.8304, 0.1653, 0.574], ["C", 0.1618, 0.6635, 0.5632], ["C", 0.3358, 0.0014, 0.5626], ["C", 0.1658, 0.1661, 0.5596], ["C", 0.3303, 0.5007, 0.5609], ["C", 0.5011, 0.8354, 0.5609], ["C", 0.4942, 0.3359, 0.5613], ["C", 0.6672, 0.6648, 0.5638], ["C", 0.8337, 0.0008, 0.5617], ["C", 0.6647, 0.1697, 0.5628], ["C", 0.8331, 0.4999, 0.5614], ["C", 0.0024, 0.8368, 0.562], ["C", 0.9975, 0.3294, 0.5608], ["Si", 0.1649, 0.6656, 0.5226], ["Si", 0.3341, 0.0002, 0.5225], ["Si", 0.1665, 0.1663, 0.5211], ["Si", 0.3331, 0.4998, 0.5217], ["Si", 0.5004, 0.8341, 0.5218], ["Si", 0.4986, 0.3342, 0.522], ["Si", 0.6665, 0.6656, 0.5229], ["Si", 0.8338, 0.0003, 0.522], ["Si", 0.6658, 0.167, 0.5224], ["Si", 0.8335, 0.5001, 0.5221], ["Si", 0.0007, 0.8342, 0.5223], ["Si", 0.9994, 0.3324, 0.5216], ["C", 0.1667, 0.5, 0.5088], ["C", 0.3333, 0.8333, 0.5088], ["C", 0.1667, 1.0, 0.5088], ["C", 0.3333, 0.3333, 0.5088], ["C", 0.5, 0.6667, 0.5088], ["C", 0.5, 0.1667, 0.5088], ["C", 0.6667, 0.5, 0.5088], ["C", 0.8333, 0.8333, 0.5088], ["C", 0.6667, 1.0, 0.5088], ["C", 0.8333, 0.3333, 0.5088], ["C", 0.0, 0.6667, 0.5088], ["C", 0.0, 0.1667, 0.5088], ["Si", 0.1667, 0.5, 0.4691], ["Si", 0.3333, 0.8333, 0.4691], ["Si", 0.1667, 1.0, 0.4691], ["Si", 0.3333, 0.3333, 0.4691], ["Si", 0.5, 0.6667, 0.4691], ["Si", 0.5, 0.1667, 0.4691], ["Si", 0.6667, 0.5, 0.4691], ["Si", 0.8333, 0.8333, 0.4691], ["Si", 0.6667, 1.0, 0.4691], ["Si", 0.8333, 0.3333, 0.4691], ["Si", 0.0, 0.6667, 0.4691], ["Si", 0.0, 0.1667, 0.4691], ["C", 0.1667, 0.6667, 0.4559], ["C", 0.3333, 0.0, 0.4559], ["C", 0.1667, 0.1667, 0.4559], ["C", 0.3333, 0.5, 0.4559], ["C", 0.5, 0.8333, 0.4559], ["C", 0.5, 0.3333, 0.4559], ["C", 0.6667, 0.6667, 0.4559], ["C", 0.8333, 0.0, 0.4559], ["C", 0.6667, 0.1667, 0.4559], ["C", 0.8333, 0.5, 0.4559], ["C", 0.0, 0.8333, 0.4559], ["C", 0.0, 0.3333, 0.4559], ["Si", 0.1667, 0.6667, 0.4163], ["Si", 0.3333, 0.0, 0.4163], ["Si", 0.1667, 0.1667, 0.4163], ["Si", 0.3333, 0.5, 0.4163], ["Si", 0.5, 0.8333, 0.4163], ["Si", 0.5, 0.3333, 0.4163], ["Si", 0.6667, 0.6667, 0.4163], ["Si", 0.8333, 0.0, 0.4163], ["Si", 0.6667, 0.1667, 0.4163], ["Si", 0.8333, 0.5, 0.4163], ["Si", 0.0, 0.8333, 0.4163], ["Si", 0.0, 0.3333, 0.4163], ["C", 1.0, 0.5, 0.4032], ["C", 0.1667, 0.8333, 0.4032], ["C", 0.0, 0.0, 0.4032], ["C", 0.1667, 0.3333, 0.4032], ["C", 0.3333, 0.6667, 0.4032], ["C", 0.3333, 0.1667, 0.4032], ["C", 0.5, 0.5, 0.4032], ["C", 0.6667, 0.8333, 0.4032], ["C", 0.5, 1.0, 0.4032], ["C", 0.6667, 0.3333, 0.4032], ["C", 0.8333, 0.6667, 0.4032], ["C", 0.8333, 0.1667, 0.4032], ["Si", 1.0, 0.5, 0.3635], ["Si", 0.1667, 0.8333, 0.3635], ["Si", 0.0, 0.0, 0.3635], ["Si", 0.1667, 0.3333, 0.3635], ["Si", 0.3333, 0.6667, 0.3635], ["Si", 0.3333, 0.1667, 0.3635], ["Si", 0.5, 0.5, 0.3635], ["Si", 0.6667, 0.8333, 0.3635], ["Si", 0.5, 1.0, 0.3635], ["Si", 0.6667, 0.3333, 0.3635], ["Si", 0.8333, 0.6667, 0.3635], ["Si", 0.8333, 0.1667, 0.3635], ["C", 0.1667, 0.6667, 0.3503], ["C", 0.3333, 0.0, 0.3503], ["C", 0.1667, 0.1667, 0.3503], ["C", 0.3333, 0.5, 0.3503], ["C", 0.5, 0.8333, 0.3503], ["C", 0.5, 0.3333, 0.3503], ["C", 0.6667, 0.6667, 0.3503], ["C", 0.8333, 0.0, 0.3503], ["C", 0.6667, 0.1667, 0.3503], ["C", 0.8333, 0.5, 0.3503], ["C", 0.0, 0.8333, 0.3503], ["C", 0.0, 0.3333, 0.3503], ["H", 0.1667, 0.6667, 0.3278], ["H", 0.3333, 0.0, 0.3278], ["H", 0.1667, 0.1667, 0.3278], ["H", 0.3333, 0.5, 0.3278], ["H", 0.5, 0.8333, 0.3278], ["H", 0.5, 0.3333, 0.3278], ["H", 0.6667, 0.6667, 0.3278], ["H", 0.8333, 0.0, 0.3278], ["H", 0.6667, 0.1667, 0.3278], ["H", 0.8333, 0.5, 0.3278], ["H", 0.0, 0.8333, 0.3278], ["H", 0.0, 0.3333, 0.3278], ["Si", 0.0043, 0.5034, 0.9992], ["Si", 0.1704, 0.8339, 0.001], ["Si", 0.003, 0.9992, 0.9997], ["Si", 0.1607, 0.3238, 0.9975], ["Si", 0.3341, 0.6653, 0.0022], ["Si", 0.3383, 0.1676, 0.0005], ["Si", 0.5012, 0.5026, 0.9995], ["Si", 0.6696, 0.8313, 0.0017], ["Si", 0.5008, 0.0022, 0.0006], ["Si", 0.6658, 0.3316, 0.0014], ["Si", 0.8315, 0.663, 0.9988], ["Si", 0.8271, 0.1612, 0.9994], ["C", 0.1681, 0.6661, 0.0142], ["C", 0.3342, 0.9999, 0.0139], ["C", 0.1692, 0.1655, 0.0126], ["C", 0.3285, 0.4946, 0.0121], ["C", 0.5015, 0.8339, 0.0131], ["C", 0.5012, 0.3362, 0.0136], ["C", 0.6685, 0.6656, 0.0138], ["C", 0.8362, 0.9996, 0.0132], ["C", 0.6664, 0.1656, 0.0143], ["C", 0.8357, 0.4989, 0.0122], ["C", 0.0003, 0.8312, 0.012], ["C", 0.9983, 0.3319, 0.0109], ["Si", 0.1666, 0.6662, 0.0534], ["Si", 0.3335, 0.0001, 0.0531], ["Si", 0.1674, 0.1668, 0.0525], ["Si", 0.3316, 0.4978, 0.0524], ["Si", 0.5002, 0.8339, 0.053], ["Si", 0.5, 0.3342, 0.0529], ["Si", 0.6673, 0.6662, 0.0529], ["Si", 0.834, 0.9999, 0.0527], ["Si", 0.6666, 0.1663, 0.0532], ["Si", 0.8338, 0.4997, 0.0524], ["Si", 0.9997, 0.833, 0.0523], ["Si", 0.9996, 0.3333, 0.0519], ["C", 0.1667, 0.5, 0.0659], ["C", 0.3333, 0.8333, 0.0659], ["C", 0.1667, 1.0, 0.0659], ["C", 0.3333, 0.3333, 0.0659], ["C", 0.5, 0.6667, 0.0659], ["C", 0.5, 0.1667, 0.0659], ["C", 0.6667, 0.5, 0.0659], ["C", 0.8333, 0.8333, 0.0659], ["C", 0.6667, 1.0, 0.0659], ["C", 0.8333, 0.3333, 0.0659], ["C", 0.0, 0.6667, 0.0659], ["C", 0.0, 0.1667, 0.0659], ["Si", 0.1667, 0.5, 0.1056], ["Si", 0.3333, 0.8333, 0.1056], ["Si", 0.1667, 1.0, 0.1056], ["Si", 0.3333, 0.3333, 0.1056], ["Si", 0.5, 0.6667, 0.1056], ["Si", 0.5, 0.1667, 0.1056], ["Si", 0.6667, 0.5, 0.1056], ["Si", 0.8333, 0.8333, 0.1056], ["Si", 0.6667, 1.0, 0.1056], ["Si", 0.8333, 0.3333, 0.1056], ["Si", 0.0, 0.6667, 0.1056], ["Si", 0.0, 0.1667, 0.1056], ["C", 0.1667, 0.6667, 0.1188], ["C", 0.3333, 0.0, 0.1188], ["C", 0.1667, 0.1667, 0.1188], ["C", 0.3333, 0.5, 0.1188], ["C", 0.5, 0.8333, 0.1188], ["C", 0.5, 0.3333, 0.1188], ["C", 0.6667, 0.6667, 0.1188], ["C", 0.8333, 0.0, 0.1188], ["C", 0.6667, 0.1667, 0.1188], ["C", 0.8333, 0.5, 0.1188], ["C", 0.0, 0.8333, 0.1188], ["C", 0.0, 0.3333, 0.1188], ["Si", 0.1667, 0.6667, 0.1584], ["Si", 0.3333, 0.0, 0.1584], ["Si", 0.1667, 0.1667, 0.1584], ["Si", 0.3333, 0.5, 0.1584], ["Si", 0.5, 0.8333, 0.1584], ["Si", 0.5, 0.3333, 0.1584], ["Si", 0.6667, 0.6667, 0.1584], ["Si", 0.8333, 0.0, 0.1584], ["Si", 0.6667, 0.1667, 0.1584], ["Si", 0.8333, 0.5, 0.1584], ["Si", 0.0, 0.8333, 0.1584], ["Si", 0.0, 0.3333, 0.1584], ["C", 1.0, 0.5, 0.1715], ["C", 0.1667, 0.8333, 0.1715], ["C", 0.0, 0.0, 0.1715], ["C", 0.1667, 0.3333, 0.1715], ["C", 0.3333, 0.6667, 0.1715], ["C", 0.3333, 0.1667, 0.1715], ["C", 0.5, 0.5, 0.1715], ["C", 0.6667, 0.8333, 0.1715], ["C", 0.5, 1.0, 0.1715], ["C", 0.6667, 0.3333, 0.1715], ["C", 0.8333, 0.6667, 0.1715], ["C", 0.8333, 0.1667, 0.1715], ["Si", 1.0, 0.5, 0.2112], ["Si", 0.1667, 0.8333, 0.2112], ["Si", 0.0, 0.0, 0.2112], ["Si", 0.1667, 0.3333, 0.2112], ["Si", 0.3333, 0.6667, 0.2112], ["Si", 0.3333, 0.1667, 0.2112], ["Si", 0.5, 0.5, 0.2112], ["Si", 0.6667, 0.8333, 0.2112], ["Si", 0.5, 1.0, 0.2112], ["Si", 0.6667, 0.3333, 0.2112], ["Si", 0.8333, 0.6667, 0.2112], ["Si", 0.8333, 0.1667, 0.2112], ["C", 0.1667, 0.6667, 0.2245], ["C", 0.3333, 0.0, 0.2245], ["C", 0.1667, 0.1667, 0.2245], ["C", 0.3333, 0.5, 0.2245], ["C", 0.5, 0.8333, 0.2245], ["C", 0.5, 0.3333, 0.2245], ["C", 0.6667, 0.6667, 0.2245], ["C", 0.8333, 0.0, 0.2245], ["C", 0.6667, 0.1667, 0.2245], ["C", 0.8333, 0.5, 0.2245], ["C", 0.0, 0.8333, 0.2245], ["C", 0.0, 0.3333, 0.2245], ["H", 0.1667, 0.6667, 0.2469], ["H", 0.3333, 0.0, 0.2469], ["H", 0.1667, 0.1667, 0.2469], ["H", 0.3333, 0.5, 0.2469], ["H", 0.5, 0.8333, 0.2469], ["H", 0.5, 0.3333, 0.2469], ["H", 0.6667, 0.6667, 0.2469], ["H", 0.8333, 0.0, 0.2469], ["H", 0.6667, 0.1667, 0.2469], ["H", 0.8333, 0.5, 0.2469], ["H", 0.0, 0.8333, 0.2469], ["H", 0.0, 0.3333, 0.2469], ["Si", 0.9292, 0.6861, 0.6409], ["O", 0.8929, 0.6543, 0.7096], ["O", 0.71, 0.1346, 0.8331], ["O", 0.2409, 0.3809, 0.7007], ["Si", 0.414, 0.1776, 0.6788], ["O", 0.075, 0.0758, 0.8705], ["O", 0.3795, 0.6914, 0.8156], ["O", 0.8064, 0.1413, 0.9657], ["O", 0.192, 0.1633, 0.9203], ["O", 0.6492, 0.8758, 0.8169], ["O", 0.8756, 0.4154, 0.839], ["Ga", 0.6709, 0.9754, 0.6317], ["O", 0.5132, 0.6954, 0.7692], ["O", 0.2232, 0.7032, 0.9203], ["Si", 0.709, 0.2871, 0.8384], ["O", 0.9384, 0.2628, 0.8735], ["Ga", 0.3343, 0.9691, 0.858], ["O", 0.1604, 0.3118, 0.6069], ["Si", 0.892, 0.1426, 0.6769], ["O", 0.5036, 0.024, 0.9659], ["O", 0.1811, 0.8454, 0.6101], ["O", 0.4092, 0.6572, 0.7115], ["O", 0.5156, 0.6252, 0.8691], ["Ga", 0.8234, 0.7304, 0.685], ["O", 0.4654, 0.4453, 0.7439], ["Ga", 0.8616, 0.5788, 0.9349], ["O", 0.3023, 0.7775, 0.6602], ["O", 0.5502, 0.9577, 0.7249], ["O", 0.3363, 0.1113, 0.8793], ["O", 0.3945, 0.5535, 0.9166], ["Si", 0.3957, 0.5927, 0.6299], ["O", 0.3115, 0.1748, 0.6079], ["Ga", 0.9278, 0.0959, 0.8817], ["O", 0.4382, 0.1255, 0.7602], ["Si", 0.439, 0.4867, 0.8905], ["Si", 0.1708, 0.6151, 0.6606], ["O", 0.5237, 0.16, 0.7017], ["O", 0.8083, 0.0005, 0.6578], ["O", 0.2371, 0.7792, 0.7497], ["Si", 0.1305, 0.6163, 0.7595], ["O", 0.1927, 0.8012, 0.8707], ["O", 0.5227, 0.6881, 0.6518], ["O", 0.9652, 0.5575, 0.7525], ["Ga", 0.4976, 0.6657, 0.9455], ["O", 0.3398, 0.001, 0.8216], ["O", 0.3536, 0.6806, 0.6072], ["Si", 0.2284, 0.1698, 0.8861], ["O", 0.2643, 0.4241, 0.7975], ["O", 0.1473, 0.4751, 0.8418], ["O", 0.7443, 0.288, 0.6486], ["Si", 0.1818, 0.2217, 0.6875], ["O", 0.5546, 0.436, 0.8998], ["Ga", 0.4132, 0.9375, 0.7493], ["O", 0.3293, 0.6723, 0.9665], ["O", 0.3009, 0.3423, 0.878], ["Si", 0.6217, 0.3293, 0.9001], ["O", 0.8236, 0.6532, 0.965], ["Si", 0.5117, 0.7995, 0.7957], ["Si", 0.6105, 0.0675, 0.6987], ["Ga", 0.4804, 0.1116, 0.7986], ["O", 0.1877, 0.8225, 0.9669], ["O", 0.6452, 0.37, 0.6069], ["O", 0.7849, 0.1621, 0.6989], ["O", 0.5633, 0.9575, 0.6715], ["Si", 0.1908, 0.6856, 0.9528], ["O", 0.8814, 0.676, 0.6086], ["Si", 0.1089, 0.6952, 0.8955], ["O", 0.9938, 0.7208, 0.9133], ["O", 0.7758, 0.4167, 0.9156], ["O", 0.9697, 0.8294, 0.6592], ["O", 0.4594, 0.5061, 0.6109], ["Ga", 0.6513, 0.3928, 0.6442], ["O", 0.2411, 0.5185, 0.6478], ["Ga", 0.6198, 0.6589, 0.739], ["O", 0.6475, 0.3125, 0.9673], ["Si", 0.072, 0.143, 0.9427], ["O", 0.0271, 0.611, 0.6484], ["O", 0.6157, 0.288, 0.8118], ["O", 0.0268, 0.0307, 0.6089], ["O", 0.5005, 0.91, 0.8612], ["O", 0.7478, 0.9507, 0.8685], ["O", 0.1904, 0.2044, 0.654], ["Ga", 0.3345, 0.9137, 0.634], ["O", 0.502, 0.5219, 0.9662], ["Ga", 0.3515, 0.4917, 0.7651], ["O", 0.3624, 0.1664, 0.9663], ["O", 0.5893, 0.8459, 0.9208], ["Ga", 0.5162, 0.2952, 0.7392], ["O", 0.0123, 0.0084, 0.9651], ["O", 0.6644, 0.8252, 0.9671], ["O", 0.1332, 0.5791, 0.792], ["Si", 0.5075, 0.1711, 0.9533], ["O", 0.1346, 0.2884, 0.9631], ["Si", 0.655, 0.9745, 0.8434], ["O", 0.768, 0.5802, 0.656], ["O", 0.5003, 0.3401, 0.6675], ["Ga", 0.5336, 0.7754, 0.6845], ["Ga", 0.7405, 0.9859, 0.9426], ["O", 0.7641, 0.6493, 0.7564], ["O", 0.6361, 0.2774, 0.8689], ["Si", 0.9996, 0.4188, 0.8598], ["Si", 0.2448, 0.5268, 0.7099], ["O", 0.6717, 0.8439, 0.6083], ["O", 0.5085, 0.9899, 0.6116], ["O", 0.5267, 0.1849, 0.9202], ["O", 0.0332, 0.5311, 0.8848], ["O", 0.3543, 0.0563, 0.6563], ["Si", 0.17, 0.1763, 0.6209], ["O", 0.0358, 0.5418, 0.964], ["O", 0.819, 0.1608, 0.6097], ["O", 0.199, 0.5124, 0.7443], ["O", 0.1337, 0.5585, 0.6932], ["O", 0.0127, 0.1307, 0.696], ["Si", 0.2278, 0.5386, 0.8128], ["Si", 0.8804, 0.3073, 0.631], ["O", 0.2906, 0.1701, 0.7011], ["O", 0.4999, 0.9371, 0.7835], ["O", 0.9732, 0.2827, 0.6556], ["O", 0.9196, 0.0821, 0.9226], ["Si", 0.8316, 0.5667, 0.7381], ["Ga", 0.5512, 0.7941, 0.8841], ["O", 0.7045, 0.398, 0.7342], ["O", 0.9626, 0.4391, 0.6087], ["O", 0.6824, 0.7544, 0.7042]]}, "definitions": "The barrier for holes is the channel's valence edge less the insulator's, and that for electrons is the insulator's conduction edge less the channel's. By our own rule, the glass's valence edge passes over one filled level for every 20 anions, which in oxides usually puts it 0.2 to 0.7 eV under the highest, and with nitrogen can put it further. Its conduction edge passes over up to as many empty levels that are spread over fewer than ten atoms.", "run_times": ["r²SCAN and HSE06 on the channel's crystal (8 atoms): 8 s on 16 vCPUs (Intel Xeon).", "melt, quench and vibrations of the glass with PET-MAD, 6 runs (112 atoms): 2,393 to 4,398 s each on 4 vCPUs (AMD EPYC).", "r²SCAN relaxation of the glass in the DFT code, 6 runs (112 atoms): 117 to 2,294 s each on 16 vCPUs (AMD EPYC, Intel Xeon).", "levels of the glass in the DFT code, once with HSE06 and twice with dielectric-dependent PBE0, 6 runs (112 atoms): 257 to 358 s each on 16 vCPUs (AMD EPYC).", "melt and quench of the insulator on the channel with PET-MAD, 10 runs (292 atoms): 528 to 5,545 s each on 16 vCPUs (AMD EPYC, Intel Xeon).", "r²SCAN relaxation of the stack in the DFT code, 10 runs (388 atoms): 215 to 471 s each on 16 vCPUs (Intel Xeon)."]}